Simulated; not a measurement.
{"material": "amorphous Si₈₅P₁₅ oxide", "nominal_atomic_percent": {"O": 67.48, "P": 4.88, "Si": 27.64}, "how_its_cells_were_made": "The learned potential PET-MAD-S 1.6 cooled 6 melts of about 100 atoms (starting temperature 4200 to 4500 K) at 92 to 99 K/ps, with its pressure corrected to DFT's, to 45% of their starting temperature, and then to 300 K in a few ps. VASP, in r²SCAN+rVV10 without spin, then relaxed each glass's atoms and volume at 0 K. Springs kept the hot anions from pairing. So fast a quench leaves more disorder than a real glass has, and the composition may really crystallise or unmix.", "cell": "Number 2 of 6. One cell's values scatter about the glass's.", "atoms_in_the_cell": {"O": 69, "P": 6, "Si": 27}, "structure": {"method": "A learned potential's quench, last relaxed in r²SCAN+rVV10 by our DFT code.", "cubic_cell_side_angstrom": 11.37, "positions_angstrom": {"O": [[2.08, 1.94, 5.37], [5.59, 3.35, 3.2], [11.33, 5.52, 4.92], [10.72, 1.7, 1.15], [4.11, 9.74, 0.76], [7.18, 4.37, 8.65], [7.32, 10.9, 8.26], [1.92, 8.64, 10.24], [10.2, 5.39, 7.33], [3.23, 5.03, 1.14], [4.29, 2.56, 0.81], [11.17, 0.61, 5.82], [10.39, 3.49, 3.59], [0.15, 9.14, 6.42], [2.22, 2.51, 8.09], [2.48, 4.41, 6.4], [0.97, 5.13, 2.55], [5.54, 8.49, 7.49], [0.13, 2.98, 6.72], [0.4, 7.13, 8.23], [5.45, 10.94, 2.56], [8.97, 0.61, 6.97], [4.13, 6.6, 6.16], [2.85, 3.76, 10.29], [0.86, 4.7, 8.75], [9.69, 7.4, 5.51], [8.73, 0.31, 0.34], [0.9, 0.06, 3.63], [9.88, 10.14, 8.94], [2.54, 9.03, 7.76], [3.23, 4.53, 3.64], [11.12, 11.35, 10.84], [8.87, 9.46, 6.59], [2.15, 10.78, 5.87], [3.4, 9.57, 3.13], [1.14, 10.69, 8.83], [8.77, 3.63, 10.54], [10.17, 9.72, 4.24], [5.41, 5.9, 3.42], [10.57, 10.66, 1.78], [5.41, 8.38, 2.36], [6.11, 7.92, 4.89], [0.54, 2.59, 10.26], [2.74, 7.04, 2.85], [8.02, 1.84, 8.85], [7.85, 8.49, 8.83], [2.25, 8.3, 5.13], [4.63, 4.86, 8.06], [6.5, 1.51, 6.84], [6.03, 6.69, 9.39], [9.86, 5.88, 2.74], [7.58, 4.44, 2.09], [10.81, 4.27, 0.53], [10.82, 1.22, 8.38], [8.78, 4.95, 5.1], [6.79, 2.07, 1.53], [7.92, 2.65, 3.74], [5.38, 0.39, 11.07], [9.31, 2.62, 5.97], [6.59, 6.21, 6.89], [7.57, 7.05, 2.68], [6.24, 2.81, 10.51], [10.23, 5.76, 9.74], [8.73, 5.97, 0.43], [3.46, 10.54, 9.62], [4.96, 4.23, 5.55], [1.71, 2.9, 1.16], [0.87, 8.91, 2.9], [5.67, 9.24, 10.1]], "P": [[4.66, 9.77, 2.23], [10.15, 0.3, 0.66], [11.18, 5.84, 8.49], [6.99, 3.12, 2.62], [7.6, 0.94, 7.6], [2.22, 9.61, 9.2]], "Si": [[6.13, 7.34, 3.37], [5.64, 1.86, 0.29], [7.53, 3.15, 9.62], [11.02, 11.23, 9.2], [1.26, 0.55, 5.16], [0.25, 2.85, 0.45], [4.79, 4.54, 3.99], [3.05, 3.55, 0.5], [6.26, 8.26, 8.97], [4.67, 10.33, 10.71], [1.72, 2.97, 6.59], [2.29, 8.43, 3.51], [8.44, 5.89, 2.01], [9.99, 5.86, 5.78], [8.54, 9.78, 8.13], [11.03, 4.99, 3.42], [9.64, 4.91, 10.98], [10.09, 8.96, 5.68], [1.75, 9.28, 6.33], [11.3, 10.21, 3.17], [10.39, 1.65, 6.81], [1.62, 3.36, 9.32], [9.13, 3.4, 4.64], [2.53, 5.48, 2.54], [6.11, 5.5, 8.29], [5.58, 7.37, 6.32], [3.96, 5.02, 6.59]]}}, "density": {"method": "The volume that VASP's r²SCAN+rVV10 gave after the learned potential's quench.", "known_error": "It was 4% from the measured density (root mean square) in 45 oxide glasses and dense films.", "g_per_cm3": 2.31}, "thermal_conductivity": {"method": "Calculated by the harmonic theory of Allen and Feldman, in r²SCAN+rVV10 without spin, by our plane-wave PAW DFT code. That relaxed the cell's atoms again at its volume, to 0.003 eV/Å, and found its force constants by perturbation theory, at 500 eV and Γ. They were interpolated to 4×4×4 wavevectors, with the long-ranged forces of the Born charges. A mode's diffusivity sums its couplings to the others by the heat flux, and we gave that sum's delta function a Gaussian's standard deviation of 1.5 meV, which is four spacings of the lower half of the modes. The modes have Bose–Einstein statistics, and the structure is frozen at every temperature. Anharmonicity, the long free paths of sound waves, any electrons' heat and a film's interfaces are left out.", "known_error": "It usually reads low, and it failed its check on films. For about 55 bulk oxide glasses at room temperature, it gave a median 0.8 of the measured value, and 0.65 to 1.1 for eight in ten. About a quarter of those were measured as diffusivities, which we multiplied by our own heat capacities. For 19 oxide and nitride films the median was 0.8 too, but that range was 0.5 to 1.6, and it predicted the changes between one laboratory's films no better than assuming none. In–Zn and In–Ga–Zn oxides read 0.45 to 0.75, and no oxide of Hf or Zr could be checked. Other temperatures are nearly unchecked, and the cold values can be much lower still, as Si₃N₄'s was at 100 K.", "at_300_k_w_per_m_k": 0.817, "along_x_y_and_z_at_300_k_w_per_m_k": [0.78, 0.756, 0.915], "by_temperature_w_per_m_k": {"100 K": 0.399, "150 K": 0.556, "200 K": 0.669, "250 K": 0.752, "300 K": 0.817, "400 K": 0.908, "500 K": 0.967, "600 K": 1.01}}, "dielectric_response": {"method": "Perturbation theory in r²SCAN+rVV10 by our DFT code, on a shifted 2×2×2 mesh, with the ions' part from the harmonic modes at Γ. One soft mode can dominate that part in a cell.", "known_error": "These weren't themselves checked against measurements. In 356 oxide cells both constants were a median 2% above those of a method in VASP, whose static constant erred by about 25% against measured oxides. That one was 1.6 to 1.8 times too high for five of nine films with much La or Zr, and only 0.4 to 0.6 of the four highest measured constants, those of Nb₂O₅, SrTa₂O₆, LaLuO₃ and a bismuth borate.", "electronic_dielectric_constant": 2.19, "static_dielectric_constant": 4.05, "mean_born_charges_e": {"O": -1.57, "P": 3.47, "Si": 3.23}}, "run_times": ["r²SCAN+rVV10 relaxation, perturbation theory with a field and Allen–Feldman sums in our DFT code (102 atoms): 457 s on 16 vCPUs (AMD EPYC)."]}